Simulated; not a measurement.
{"formula": "C8H4Cl2N2S2", "space_group": "P-1", "property": "Bader charges", "method": {"name": "r²SCAN+rVV10, with Bader's analysis of the density", "program": "our DFT code", "known_error": "In our tests on over 100 crystals, our DFT code's and VASP's mean charges of an element differed by 0.01 e in the median, and by about 0.3 e at most, in perchlorates, where our DFT code's match a calculation with all the electrons."}, "notes": ["Sites are numbered by element in the order of the structure's list, and are given only where an element's atoms differ by 0.05 e or more.", "A Bader charge is not an oxidation state: in a salt it's usually smaller, and in an alloy it also counts how the atoms share the space.", "Our own script averages the atoms' charges, and gives any maximum of the density on a bond between two like atoms of a non-metal or metalloid to those atoms."], "caution": "The crystal's structure or ground state is in some doubt; see the notes after the results.", "values": {"mean_charges_e": {"C": 0.23, "H": 0.08, "N": -1.35, "S": 0.48, "Cl": -0.2}, "charges_of_unlike_sites_e": {"C1": 0.94, "C2": -0.24, "C3": 0.09, "C4": 0.06, "C5": 0.65, "C6": 0.15, "C7": 0.06, "C8": 0.1, "C9": 0.11, "C10": 0.06, "C11": 0.66, "C12": 0.15, "C13": 0.06, "C14": 0.07, "C15": -0.22, "C16": 0.95, "H1": 0.06, "H2": 0.11, "H3": 0.09, "H4": 0.05, "H5": 0.05, "H6": 0.09, "H7": 0.12, "H8": 0.06, "S1": 0.2, "S2": 0.77, "S3": 0.78, "S4": 0.19}, "mean_basin_volumes_Å3": {"C": 9.1, "H": 6.3, "N": 18.3, "S": 25.2, "Cl": 28.9}}, "structure": {"cell": {"a": 5.607, "b": 11.504, "c": 15.963, "alpha": 71.63, "beta": 90.24, "gamma": 89.99}, "sites": [["C", "2i", 0.0189, 0.2294, 0.2363], ["C", "2i", 0.0323, 0.3503, 0.9238], ["C", "2i", 0.0966, 0.1644, 0.0243], ["C", "2i", 0.097, 0.7921, 0.9415], ["C", "2i", 0.1432, 0.6738, 0.004], ["C", "2i", 0.1787, 0.251, 0.9421], ["C", "2i", 0.1969, 0.1448, 0.5638], ["C", "2i", 0.2222, 0.7895, 0.7891], ["C", "2i", 0.2425, 0.1668, 0.4647], ["C", "2i", 0.233, 0.8548, 0.8599], ["C", "2i", 0.339, 0.3411, 0.5988], ["C", "2i", 0.3326, 0.7307, 0.3155], ["C", "2i", 0.358, 0.2149, 0.6043], ["C", "2i", 0.444, 0.8263, 0.3438], ["C", "2i", 0.4668, 0.6274, 0.3494], ["C", "2i", 0.4928, 0.1608, 0.445], ["H", "2i", 0.0111, 0.1699, 0.5693], ["H", "2i", 0.1447, 0.1003, 0.4419], ["H", "2i", 0.1774, 0.2571, 0.4252], ["H", "2i", 0.1676, 0.9486, 0.832], ["H", "2i", 0.2155, 0.0471, 0.599], ["H", "2i", 0.3076, 0.6995, 0.8135], ["H", "2i", 0.3201, 0.841, 0.7302], ["H", "2i", 0.4218, 0.8607, 0.8752], ["N", "2i", 0.2123, 0.2473, 0.2546], ["N", "2i", 0.1857, 0.4248, 0.5582], ["N", "2i", 0.3038, 0.5905, 0.0072], ["N", "2i", 0.3058, 0.8412, 0.5697], ["S", "2i", -0.0044, 0.4857, 0.8423], ["S", "2i", 0.2186, 0.5584, 0.57], ["S", "2i", 0.2973, 0.4679, 0.092], ["S", "2i", 0.4785, 0.4809, 0.3455], ["Cl", "2i", 0.0871, 0.753, 0.2493], ["Cl", "2i", 0.2258, 0.0245, 0.0681], ["Cl", "2i", 0.3396, 0.9729, 0.3115], ["Cl", "2i", 0.4114, 0.2287, 0.8804]], "relaxed_in": "r²SCAN+rVV10", "starting_structure": "a measured one from the Crystallography Open Database"}, "ground_state": {"method": "r²SCAN+rVV10", "program": "our DFT code", "energy_above_hull_meV_per_atom": 368, "magnetic_order": "none"}, "notes_on_the_results": {"notes": ["The remaining notes are on the crystal's structure and ground state.", "Its volume ends 6% smaller than in the measured structure from which it began. The calculation leaves out thermal and zero-point expansion.", "In our tests on crystals of molecules, so narrow a gap in r²SCAN+rVV10 was typically 25 to 40% narrower than HSE06's, which may itself be too narrow."]}, "run_times": {"this_property": ["Our DFT code, r²SCAN+rVV10 single point with Bader charges (72 atoms, 48 k-points): 1.8 min on 16 vCPUs (Intel Xeon)."]}}